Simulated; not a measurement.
{"formula": "ScMnP", "space_group": "P-62m", "property": "optical response and colour of a metal", "method": {"name": "r²SCAN", "program": "dft", "known_error": "In our tests on 21 metals, its reflectance near 633 nm missed the measured one by 4 percentage points in the median, but by 19 to 28 in copper, TiN and AuAl₂, and in an earlier test by 38 in VN."}, "notes": ["The spectrum is that of independent particles, without local fields or spin–orbit coupling. The free electrons' damping isn't calculated, but taken as 0.1 eV. The transitions between bands are smeared by 0.1 eV, and their lifetimes, which would smooth peaks and dips, are left out.", "A reflectance is a flat surface's at normal incidence, and the colour is that of its mirror reflection in daylight. They and ε are means over polarisations. The film is free-standing and has that mean ε, and the sunlight is AM1.5G. The sphere is far smaller than the wavelength, and a value for a range is a mean over photon energy. The dip is the lowest clear local minimum from 390 to 750 nm, and its place is only rough.", "These are the figures of the magnetic order that is given, and can change much with that order. The plasma energy and colour can be far off if the moments are false.", "The lowest plasmon is taken as the first energy at which ε₁ rises through zero with an ε₂ under 2, or under 5 if that zero is sharp. The strongest peak of energy loss can lie far higher. Over 8 eV ε₁ often grazes zero, so the plasmon can be many eV wide, and another zero could have counted. Its energy hasn't been tested against measurement.", "The remaining notes are on the crystal's structure and ground state.", "r²SCAN can give a metal moments that are too large, or that the real one lacks, and can choose the wrong order.", "r²SCAN's large moments on Mn made several metals' volumes over 5% too large in our tests."], "values": {"unscreened_plasma_energy_of_free_electrons_eV": 1.92, "least_unscreened_plasma_energy_over_polarisations_eV": 1.38, "polarisation_of_plasmon_and_onset": "along c", "lowest_plasmon_eV": 18.1, "interband_onset_eV": null, "reflectance_percent": {"450 nm": 37, "550 nm": 51, "633 nm": 50, "650 nm": 50}, "permittivity_at_633_nm": {"ε1": 4.2, "ε2": 19}, "dip_in_reflectance": {"wavelength_nm": 460, "reflectance_percent": 36}, "interband_ε2": {"0.5 eV": 26, "0.75 eV": 25, "1 eV": 23, "1.25 eV": 23, "1.5 eV": 25, "2 eV": 19, "3 eV": 11, "5 eV": 8.1}, "colour_CIELAB": {"L*": 75, "a*": -1, "b*": 14, "C*": 14}, "sunlight_absorbed_by_an_opaque_piece_percent": 51, "daylight_through_a_10_nm_film_percent": 29, "width_of_hyperbolic_range_eV": 0.0, "absorption_of_a_small_sphere_in_water_um2_per_um3": {"400 to 700 nm": 16, "700 to 1350 nm": 4.4}, "mean_interband_ε2_from_800_to_2500_nm": 25}, "structure": {"cell": {"a": 6.574, "c": 3.694}, "sites": [["Sc", "3f", 0.4067, 0, 0], ["Mn", "3g", 0.7558, 0, 0.5], ["P", "1a", 0, 0, 0], ["P", "2d", "1/3", "2/3", 0.5]], "relaxed_in": "r²SCAN", "starting_structure": "a calculated one from the Alexandria database"}, "ground_state": {"method": "r²SCAN", "program": "dft", "energy_above_hull_meV_per_atom": 24, "magnetic_order": "ferromagnetic"}, "notes_on_the_results": {"notes": ["The free electrons' plasma energy is 1.92 eV (1.4 across c and 2.7 along c). The plasmon is given for light polarised along c, where the crystal conducts best. That polarisation's ε₁ first rises through zero at 0.60 eV, but with an ε₂ of 18 that is too damped to count as a plasmon. The lowest zero that is sharp, or has little loss, is the plasmon at 18.10 eV.", "Up to 8 eV, the mean ε₂ of the transitions between bands has local peaks of 27 at 0.6 eV and 25 at 1.4 eV. For light polarised along c, the ε₂ of the transitions between bands is already over 1 at 0.3 eV, the lowest energy that is looked at, so no onset is given. A clear window, in which it stays under 1 just above the plasmon, is looked for only where the plasmon lies under 5 eV.", "At 633 nm, depending on the polarisation, it reflects 49% across c and 52% along c, a contrast of 3 points.", "Between 0.5 and 5 eV, a small sphere of it in water absorbs with its most prominent peak at 2.44 eV, where its cross-section for each volume is 22 μm² per μm³ and ε is 0.26 + 9.6i for the polarisation that absorbs most. By 5 eV that cross-section has risen further, to 43. The sphere's plasmon needs ε₁ near −3.5 and a small ε₂.", "From 6.11 eV to 7.22 eV, ε₁ is negative for one polarisation and positive for another, and that is the widest of several such stretches. But to count as hyperbolic it has to be larger in size than ε₂ in both, and no such range is 0.05 eV wide. Within that stretch it comes nearest at 6.52 eV, where ε is 0.86 + 7.2i across c and −0.75 + 8.0i along c."]}, "run_times": {"this_property": ["r²SCAN single point with independent-particle optics (9 atoms, 832 k-points, 124 bands, k·p interpolation between the k-points, spin-polarised): 3.0 min on 4 vCPUs (AMD EPYC)."]}}